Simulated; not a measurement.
{"formula": "C16H28N2O16S2", "space_group": "P-1", "property": "effective masses", "method": {"name": "r²SCAN+rVV10 without spin–orbit coupling or phonons, as the bare bands' conductivity masses, averaged over each edge's carriers at 300 K", "program": "The DFT code and BoltzTraP2 26.3.1"}, "notes": ["A carrier's mass is the harmonic mean over directions.", "The distance to the next band is the least at one k-point, among the states within 0.1 eV of the edge.", "A density-of-states mass gives the effective density of states at 300 K, and can lie under the conductivity mass where a band isn't parabolic.", "Values are capped at 50 mₑ. A heavier mass is only rough, and the interpolation's noise can make it far too light.", "Coordinates of k are in the reciprocal axes of the conventional cell.", "The remaining notes are on the crystal's structure and ground state.", "In a crystal of molecules, the gap in r²SCAN+rVV10 was typically 35 to 45% narrower than by G₀W₀ in our tests."], "caution": "The crystal's structure or ground state is in some doubt; see the notes after the results.", "values": {"electron_mass_mₑ": 6.4, "electron_masses_by_direction_mₑ": {"along b": 2.2, "at 11° from a": "over 50", "normal to the ab plane": "over 50"}, "electron_density_of_states_mass_mₑ": 7.9, "effective_density_of_conduction_states_at_300_K_per_cm3": 5.6e+20, "conduction_bottom_at": "zone-boundary point k = (0.5, 0.5, 0)", "distance_to_the_next_conduction_band_eV": 0.4, "hole_mass_mₑ": 20, "hole_masses_by_direction_mₑ": {"along b": 7.6, "at 8° from c": "over 50", "at 7° from the normal to the bc plane": "over 50"}, "hole_density_of_states_mass_mₑ": 10, "effective_density_of_valence_states_at_300_K_per_cm3": 8.4e+20, "valence_top_at": "zone-boundary point k = (0.5, 0, 0)", "distance_to_the_next_valence_band_eV": 0.12}, "structure": {"cell": {"a": 6.888, "b": 7.008, "c": 12.32, "alpha": 86.51, "beta": 75.97, "gamma": 79.49}, "sites": [["C", "2i", -0.0009, 0.2522, 0.4705], ["C", "2i", 0.0545, 0.7571, 0.6308], ["C", "2i", 0.0914, 0.1779, 0.2745], ["C", "2i", 0.1555, 0.6808, 0.4286], ["C", "2i", 0.2037, 0.1937, 0.4766], ["C", "2i", 0.2951, 0.1222, 0.2798], ["C", "2i", 0.3509, 0.1302, 0.3796], ["C", "2i", 0.4421, 0.6023, 0.0118], ["H", "2i", 0.1342, 0.2426, 0.6302], ["H", "2i", 0.1382, 0.2789, 0.9305], ["H", "2i", 0.2127, 0.7153, 0.6325], ["H", "2i", 0.1798, 0.51, 0.1087], ["H", "2i", 0.1955, 0.7411, 0.1271], ["H", "2i", 0.2092, 0.1169, 0.8411], ["H", "2i", 0.3596, 0.6275, 0.7654], ["H", "2i", 0.3374, 0.4066, 0.7853], ["H", "2i", 0.3385, 0.5634, 0.183], ["H", "2i", 0.3727, 0.6619, 0.9436], ["H", "2i", 0.4091, 0.0684, 0.2058], ["H", "2i", 0.4344, 0.5737, 0.3711], ["H", "2i", 0.4583, 0.3011, 0.9749], ["H", "2i", 0.5068, 0.082, 0.3853], ["O", "2i", 0.0376, 0.3377, 0.0825], ["O", "2i", 0.1128, 0.6794, 0.3366], ["O", "2i", 0.1519, -0.0089, 0.0905], ["O", "2i", 0.1979, 0.8659, 0.8165], ["O", "2i", 0.1927, 0.2564, 0.8508], ["O", "2i", 0.2603, 0.1954, 0.5725], ["O", "2i", 0.339, 0.6222, 0.4436], ["O", "2i", 0.4332, 0.4957, 0.75], ["N", "2i", 0.2781, 0.6024, 0.1144], ["S", "2i", 0.0169, 0.1571, 0.149]], "relaxed_in": "r²SCAN+rVV10", "starting_structure": "a measured one from the Crystallography Open Database"}, "ground_state": {"method": "r²SCAN+rVV10", "program": "dft", "energy_above_hull_meV_per_atom": 126, "magnetic_order": "none"}, "notes_on_the_results": {"notes": ["Electrons, whose edge lies at the zone-boundary point k = (0.5, 0.5, 0): 2.18 mₑ along b, 86 at 11° from a and 3000 normal to the ab plane, with a harmonic mean of 6.38. Their density-of-states mass, with all bands and valleys, is 7.90 mₑ. At the edge's own wavevector, the next band lies 0.59 eV higher. Among the states within 0.1 eV of the edge, that vertical distance falls to about 0.40 eV.", "Holes, whose edge lies at the zone-boundary point k = (0.5, 0, 0): 7.59 mₑ along b, 65 at 8° from c and 210 at 7° from the normal to the bc plane, with a harmonic mean of 19.7. Their density-of-states mass, with all bands and valleys, is 10.4 mₑ. At the edge's own wavevector, the next band lies 0.31 eV lower. Among the states within 0.1 eV of the edge, that vertical distance falls to about 0.12 eV.", "The remaining notes are on the crystal's structure and ground state.", "The crystal's relaxation moved far from the starting structure.", "Its volume ends 7% smaller than in the measured structure from which it began. The calculation leaves out thermal and zero-point expansion."], "on_the_method": {"known_error": "We have no test on crystals of molecules or on bands as narrow as its electrons' and holes', whose masses depend strongly on the functional, and whose real carriers often hop as small polarons."}}, "run_times": {"this_property": ["r²SCAN+rVV10 single point with band energies, 4 runs (64 atoms, 24 k-points): from 14 s (bands at 55 k-points) to 53 s (bands at 320 k-points) on 16 vCPUs (AMD EPYC), summing to 2.5 min.", "BoltzTraP2, band interpolation and Boltzmann transport (64 atoms, 4 bands, 319 irreducible k-points): 2 s on 4 vCPUs (Intel Xeon).", "Together these used 40 vCPU-minutes."]}}